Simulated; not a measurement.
{"material": "P4₂/mnm Ti₂N(110) on P6₃/mmc Ti₂AlN(10-10)", "family": "joints between two conductors", "design": {"substrate": "Ti2AlN", "film": "Ti2N", "fit": 1}, "method": "One abrupt interface between two stoichiometric slabs in vacuum, at 0 K, with the film strained to the substrate. Indices are on the axes of each space group's standard setting. Each crystal was relaxed beforehand in r²SCAN+rVV10 in VASP. The learned potential PET-MAD ranked its faces and endings, and with D3 chose the arrangement, and but for magnetic metals and some other magnets set the film's thinning and inner displacements and each slab's far face, which DFT holds as they are. r²SCAN+rVV10 in our DFT code (PAW, 480 eV, dipole correction) relaxed up to 6 Å on each side of the interface, and the same atoms of each slab alone, for up to three pairs of endings. The values are those of the pair with the highest work of separation less the cost of its two cuts, which is the potential's less what the bare slabs gain in DFT.", "check_against_measurements": {"summary": "The works were compared with published values for 30 pairs. The 6 pairs of solid elements, whose values rest on estimated surface energies, were 0.27 J/m² off (root mean square), but the 24 of a metal on a carbide, nitride or boride, mostly measured as liquid drops and then raised by 28% (the median by which the solid metals' calculated surface energies exceed their liquids' measured surface tensions), were 1.3 J/m² too high on average, and their differences hardly beat predicting none (1.15 against 1.26 J/m²). The work functions of 41 faces, nearly all of elements, were 0.31 eV off, and 0.11 eV too low on average. Works between other compounds, and the distance, are unchecked. About a fifth of the library was added after this comparison: most of its magnets, ordered alloys and semimetals, every crystal of over 24 atoms, and those with Pr, Nd or a noble gas.", "properties": {"work of separation": {"bar": "missed, with an error in a change of 1.18 J/m², against a bar of 0.45 and 1.44 for predicting no change", "least_change_taken_as_resolved": "1.45 J/m²"}, "contact potential": {"bar": "missed, with an error in a change of 0.41 eV, against a bar of 0.30 and 0.82 for predicting no change", "least_change_taken_as_resolved": "0.45 eV"}}}, "warnings": ["Nothing tests how far the two crystals would react in time, or whether this interface could be grown. Other faces, endings or oxygen contents can give very different values."], "caution": "Some of these results are doubtful; see the notes after them.", "substrate": {"formula": "Ti2AlN", "space_group": "P6_3/mmc", "lattice_lengths_A": [2.975, 2.975, 13.605], "face": "(10-10)", "cells_in_the_ending": 1, "outer_planes_before_relaxing": "Al, Ti₂ at 0.9 Å, N₂ at 1.7 Å, Ti₂Al at 2.6 Å", "on_the_relaxed_bare_face": "each element's outermost atom lies at a depth of 0.0 Å for Al, 0.8 Å for Ti and 1.4 Å for N", "bare_work_function_eV": 4.05}, "film": {"formula": "Ti2N", "space_group": "P4_2/mnm", "lattice_lengths_A": [4.933, 4.933, 3.024], "face": "(110)", "cells_in_the_ending": 1, "outer_planes_before_relaxing": "Ti, Ti₂N₂ at 1.4 Å, Ti at 2.8 Å", "on_the_relaxed_bare_face": "each element's outermost atom lies at a depth of 0.0 Å for Ti and 1.2 Å for N", "note": "The lattice lengths are the unstrained crystal's, and the bare levels the strained film's.", "bare_work_function_eV": 3.68}, "fit": "2 cells of Ti₂N(110) on 1 of Ti₂AlN(10-10), with [001] along [1-210], in 40.5 Å² and 88 atoms; the film is strained by −1.6% and −2.5% in the plane and +1.2% along its normal", "values": {"work_of_separation_J_per_m2": 2.83, "shortest_distance_across_A": 2.21, "contact_potential_eV": -0.37}, "standard_errors": {"work_of_separation_J_per_m2": 0.11, "contact_potential_eV": 0.08, "shortest_distance_across_A": 0.06}, "definitions": {"work_of_separation_J_per_m2": "The energy to part the interface into two relaxed slabs, with the film still strained.", "shortest_distance_across_A": "The shortest distance between an atom of the substrate and one of the film.", "contact_potential_eV": "The film's work function less the substrate's, on the bare faces that join.", "standard_errors": "Rough allowances for tied endings, a field in a slab, charge in r²SCAN's bands or a semimetal's gap on the k-mesh. They aren't statistical, and leave out the method's own error."}, "search": ["the learned potential PET-MAD, with D3's dispersion, relaxed 30 placings of 3 pairs of endings, and has a work of separation of 3.33 J/m² for this one", "Ti₂AlN ends, before relaxing and in one cell of its face, in Al, Ti₂ at 0.9 Å, N₂ at 1.7 Å, Ti₂Al at 2.6 Å", "Ti₂N ends, before relaxing and in one cell of its face, in Ti, Ti₂N₂ at 1.4 Å, Ti at 2.8 Å"], "other_endings": ["in the same DFT with Ti₂N ending in Ti, Ti at 0.7 Å, Ti₂N₂ at 2.1 Å, which ranks 0.19 J/m² behind: contact potential −0.53 eV and work of separation 2.61 J/m², with a bare work function of 3.53 eV for Ti₂N and Ti–N nearest across (its joined cell's furthest atom, of Al, moved 2.22 Å; less sure, for a rearranged joined cell)", "in the same DFT with Ti₂N ending in Ti₂N₂, Ti at 1.4 Å, Ti at 2.1 Å, which ranks 0.80 J/m² behind: contact potential −1.05 eV and work of separation 2.03 J/m², with a bare work function of 3.00 eV for Ti₂N and N–Al nearest across (its joined cell's furthest atom, of Al, moved 0.49 Å)", "another pair of endings ties with the first, in this ranking or in the potential's alone, so its values could have come first"], "bonding": "shortest distance across 2.21 Å (N–Ti, the film's atom first); contacts within 1.17 times their covalent radii and 0.7 Å of both atoms' shortest: N–Ti 4.9 per nm² at 2.21 Å, Ti–N 4.9 per nm² at 2.34 Å, Ti–Al 9.9 per nm² at 2.57–3.15 Å, Ti–Ti 9.9 per nm² at 2.63–2.88 Å", "structure": {"cell_A": [[2.975, 0.0, 0.0], [0.0, 13.605, 0.0], [0.0, 0.0, 40.32]], "symbols": "Al Ti Ti N N Ti Ti Al Ti Ti Al N N Ti Ti Al Ti Ti Al N N Ti Ti Al Ti Ti Al N N Ti Ti Al Ti Ti Al N N Ti Ti Al Ti Ti Ti N N Ti Ti Ti Ti N N Ti Ti Ti Ti N N Ti Ti Ti Ti N N Ti Ti Ti Ti N N Ti Ti Ti Ti N N Ti Ti Ti Ti N N Ti Ti Ti Ti N N Ti", "substrate_atoms": 40, "positions_from_the_learned_potential_A": [[0.0, 10.2, 6.87], [1.49, 7.94, 7.6], [1.49, 12.46, 7.6], [0.0, 0.05, 8.22], [0.0, 6.75, 8.23], [1.49, 5.66, 9.14], [1.49, 1.14, 9.14], [1.49, 10.2, 9.25], [0.0, 7.96, 10.03], [0.0, 12.45, 10.03], [0.0, 3.4, 10.02], [1.49, 0.02, 10.87], [1.49, 6.79, 10.87], [0.0, 5.64, 11.73], [0.0, 1.16, 11.73], [0.0, 10.2, 11.73], [1.49, 7.97, 12.58], [1.49, 12.44, 12.58], [1.49, 3.4, 12.58], [2.98, 0.0, 13.43], [2.98, 6.8, 13.43], [1.49, 5.66, 14.36], [1.49, 1.14, 14.36], [1.49, 10.2, 14.29], [0.0, 7.99, 15.19], [0.0, 12.42, 15.19], [0.0, 3.4, 14.61], [1.49, 13.5, 16.09], [1.49, 6.91, 16.09], [0.0, 5.72, 16.91], [2.97, 1.08, 16.91], [0.0, 10.2, 17.09], [1.49, 8.01, 17.91], [1.49, 12.4, 17.91], [1.49, 3.4, 16.61], [2.97, 13.51, 18.73], [0.0, 6.9, 18.73], [1.49, 5.75, 19.48], [1.49, 1.05, 19.48], [2.97, 3.4, 18.61], [1.48, 6.79, 33.45], [2.97, 4.76, 32.06], [2.97, 2.04, 32.07], [1.48, 3.4, 32.17], [2.97, 6.8, 32.12], [1.48, 6.8, 30.68], [1.48, 3.4, 30.02], [2.97, 1.38, 28.59], [2.97, 5.42, 28.59], [1.48, 6.8, 28.6], [2.97, 3.4, 28.59], [1.48, 3.4, 27.17], [1.48, 6.8, 26.53], [2.97, 4.84, 25.16], [2.97, 1.96, 25.16], [1.48, 3.4, 25.23], [2.97, 6.86, 25.06], [1.48, 6.96, 23.58], [1.48, 3.4, 23.3], [2.97, 1.38, 21.91], [2.97, 5.42, 21.91], [1.48, 6.73, 21.39], [2.97, 3.4, 21.97], [1.48, 3.4, 20.69], [1.48, 13.59, 33.45], [2.97, 11.56, 32.06], [2.97, 8.84, 32.07], [1.48, 10.2, 32.17], [2.97, 13.6, 32.12], [1.48, 13.6, 30.68], [1.48, 10.2, 30.02], [2.97, 8.18, 28.59], [2.97, 12.22, 28.59], [1.48, 13.6, 28.6], [2.97, 10.2, 28.59], [1.48, 10.2, 27.17], [1.48, 0.0, 26.53], [2.97, 11.54, 25.06], [2.97, 8.86, 25.06], [1.48, 10.2, 24.97], [2.97, 13.55, 25.06], [1.48, 13.45, 23.59], [1.48, 10.2, 22.7], [2.97, 8.0, 20.75], [2.97, 12.41, 20.74], [1.49, 0.07, 21.39], [2.97, 10.21, 21.19], [1.48, 10.2, 19.79]], "relaxed_positions_A": [[0.0, 10.2, 6.87], [1.49, 7.94, 7.6], [1.49, 12.46, 7.6], [0.0, 0.05, 8.22], [0.0, 6.75, 8.23], [1.49, 5.66, 9.14], [1.49, 1.14, 9.14], [1.49, 10.2, 9.25], [0.0, 7.96, 10.03], [0.0, 12.45, 10.03], [0.0, 3.4, 10.02], [1.49, 0.02, 10.87], [1.49, 6.79, 10.87], [0.0, 5.64, 11.73], [0.0, 1.16, 11.73], [0.0, 10.2, 11.73], [1.49, 7.97, 12.58], [1.49, 12.44, 12.58], [1.49, 3.4, 12.58], [2.98, 0.0, 13.43], [2.98, 6.8, 13.43], [1.49, 5.66, 14.33], [1.49, 1.14, 14.33], [1.49, 10.2, 14.3], [-0.0, 8.0, 15.2], [-0.0, 12.41, 15.2], [-0.0, 3.4, 14.63], [1.49, 13.5, 16.07], [1.49, 6.9, 16.07], [-0.0, 5.71, 16.88], [2.97, 1.09, 16.88], [-0.0, 10.2, 17.01], [1.49, 8.02, 17.92], [1.49, 12.39, 17.92], [1.49, 3.4, 16.64], [2.97, 13.52, 18.71], [-0.0, 6.89, 18.71], [1.49, 5.69, 19.42], [1.49, 1.11, 19.42], [2.97, 3.4, 18.62], [1.49, 6.79, 33.49], [2.97, 4.76, 32.1], [2.97, 2.04, 32.11], [1.49, 3.39, 32.21], [2.97, 6.8, 32.16], [1.49, 6.8, 30.72], [1.49, 3.4, 30.06], [2.97, 1.38, 28.63], [2.97, 5.42, 28.63], [1.49, 6.8, 28.64], [2.97, 3.4, 28.63], [1.49, 3.4, 27.21], [1.49, 6.8, 26.57], [2.97, 4.84, 25.19], [2.97, 1.96, 25.19], [1.49, 3.4, 25.26], [2.97, 6.87, 25.09], [1.49, 6.95, 23.61], [1.49, 3.4, 23.32], [2.97, 1.37, 21.93], [2.97, 5.43, 21.93], [1.49, 6.73, 21.37], [2.97, 3.4, 21.99], [1.49, 3.4, 20.72], [1.49, 13.59, 33.49], [2.97, 11.56, 32.1], [2.97, 8.84, 32.11], [1.49, 10.2, 32.21], [2.97, 13.6, 32.16], [1.49, 13.6, 30.72], [1.49, 10.2, 30.06], [2.97, 8.18, 28.63], [2.97, 12.22, 28.63], [1.49, 13.6, 28.64], [2.97, 10.2, 28.63], [1.49, 10.2, 27.21], [1.49, -0.0, 26.57], [2.97, 11.54, 25.11], [2.97, 8.86, 25.11], [1.49, 10.2, 25.0], [2.97, 13.54, 25.09], [1.49, 13.45, 23.61], [1.49, 10.2, 22.67], [2.97, 7.99, 20.78], [2.97, 12.42, 20.78], [1.49, 0.07, 21.37], [2.97, 10.2, 21.18], [1.49, 10.2, 19.79]], "largest_force_eV_per_A": 0.029}, "notes_on_the_results": {"warnings": ["The joined cell has rearranged, moving an atom of Al in Ti₂AlN by 1.7 Å, and another search could end elsewhere."]}, "run_times": ["structure search with the learned potential PET-MAD and D3 (88 atoms): 189 s on 16 vCPUs (AMD EPYC).", "r²SCAN+rVV10 relaxation of a slab in our DFT code, 7 runs (40 to 88 atoms): 87 to 513 s each on 16 vCPUs (Intel Xeon).", "r²SCAN+rVV10 single point of a slab in our DFT code, 7 runs (40 to 88 atoms): 62 to 339 s each on 16 vCPUs (Intel Xeon)."]}